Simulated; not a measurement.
{"formula": "RhTi3S6", "space_group": "R-3", "property": "relaxed structure and formation energy", "method": {"name": "r²SCAN", "program": "dft", "known_error": "On compounds other than oxides and halides in our tests, it missed measured formation enthalpies by 0.06 eV per atom and volumes by 1.6% on average. Its competing phases and elements may have used one too. Put on one zero, their energies agreed within 0.13 meV per atom in nine of ten, but about one magnetic run in fifty ended in another state."}, "notes": ["A learned potential took the relaxation's first steps, and DFT finished it. No distortion of lower symmetry was looked for, except any that an order of spins or orbitals brings, so the crystal may be unstable against one.", "The hull is built from a list of measured and predicted phases of these elements, in the same method. Most of those were relaxed by a learned potential and then loosely by DFT, which in a few left the potential's cell as it was.", "In our tests the cohesive energies of 22 transition metals missed by 0.4 eV per atom on average, and a compound carries its elements' errors in proportion.", "The states at the Fermi level are averaged over about 0.1 eV.", "A label such as Ti1 counts that element's sites, in the structure's order.", "The formation energy is relative to fcc Rh, ω-Ti (lower in r²SCAN than its usual form) and orthorhombic S₈.", "Our list of phases has no other structure of this formula, so none was compared."], "values": {"formation_energy_eV_per_atom": -1.404, "energy_above_hull_meV_per_atom": 0, "cohesive_energy_eV_per_atom": 5.13, "band_gap_eV": 0.0, "states_at_fermi_level_per_eV_per_atom": 0.52, "unenhanced_sommerfeld_coefficient_mJ_per_K2_per_mol_of_atoms": 1.23, "density_g_per_cm3": 4.22, "volume_Å3_per_atom": 17.26, "magnetic_order": "none", "dimensions_of_bonding": 3, "is_polar": false, "nearest_neighbours_Å": {"Ti–S": 2.41, "Rh–S": 2.42}, "neighbours": {"Rh": "6 S at 2.42 Å and 2 Ti at 2.94 Å [RhS₆ octahedron]", "Ti1": "6 S at 2.43 Å [TiS₆ octahedron]", "Ti2": "6 S (3 at 2.41 and 3 at 2.47 Å) and 1 Rh at 2.94 Å [TiS₆ octahedron]", "S": "3 Ti (1 at 2.41, 1 at 2.43 and 1 at 2.47 Å) and 1 Rh at 2.42 Å"}, "shortest_distances_of_other_pairs_Å": {"Ti–Ti": 3.41}, "lowest_mixture_of_other_formulas": [{"formula": "RhTi4S8", "space_group": "C2/m", "share_of_atoms": 0.718, "formation_energy_eV_per_atom": -1.429, "structure_is_by_analogy": true}, {"formula": "Ti2S3", "space_group": "Cc", "share_of_atoms": 0.197, "formation_energy_eV_per_atom": -1.641, "structure_is_by_analogy": true}, {"formula": "Rh17S15", "space_group": "Pm-3m", "share_of_atoms": 0.084, "formation_energy_eV_per_atom": -0.553, "structure_is_from": "the Materials Project"}], "energy_above_that_mixture_meV_per_atom": -7}, "structure": {"cell": {"a": 5.896, "c": 17.199}, "sites": [["Rh", "3a", 0, 0, 0], ["Ti", "3b", 0, 0, 0.5], ["Ti", "6c", 0, 0, 0.171], ["S", "18f", -0.0012, 0.3364, 0.2504]], "relaxed_in": "r²SCAN", "before_relaxation": {"source": "a calculated one from the Alexandria database", "space_group": "R-3", "cell": {"a": 5.879, "c": 17.366}, "sites": [["Rh", "3a", 0, 0, 0], ["Ti", "3b", 0, 0, 0.5], ["Ti", "6c", 0, 0, 0.1698], ["S", "18f", 0.0006, 0.3357, 0.2506]]}}, "notes_on_the_results": {"notes": ["Through its 6 S, Rh shares faces with 2 Ti, and corners with 12 Ti. Through its 6 S, Ti1 shares edges with 6 Ti, and corners with 6 Rh. Through its 6 S, Ti2 shares a face with 1 Rh, edges with 6 Ti, and corners with 3 Rh.", "The relaxed crystal is itself among the listed phases, one from Alexandria.", "No lower state came from starting with parallel or opposed spins."]}, "run_times": {"relaxation_and_ground_state": ["The learned potential PET-MAD, first guess at the structure, which DFT may not use (10 atoms): 11 s on 4 vCPUs (Intel Xeon).", "r²SCAN single point, 4 runs (10 atoms): from 11 s (320 k-points, light settings) to 14 s (4×4×4 k-mesh, spin-polarised) on 4 vCPUs (AMD EPYC), summing to 49 s.", "r²SCAN single point, 7 runs: from 11 s (10 atoms, 320 k-points, spin-polarised, light settings) to 48 s (20 atoms, 160 k-points, spin-polarised, light settings) on 16 vCPUs (AMD EPYC), summing to 2.4 min.", "r²SCAN relaxation (10 atoms, 245 k-points, 5 steps): 11 s on 16 vCPUs (AMD EPYC).", "r²SCAN single point with band energies (10 atoms, 320 k-points, bands at 246 k-points): 16 s on 16 vCPUs (AMD EPYC).", "Together these used 50 vCPU-minutes."]}}